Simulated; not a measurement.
{"formula": "OsTe2Cl12", "space_group": "P-1", "property": "magnetic ground state among collinear orders", "method": {"name": "r²SCAN+rVV10", "program": "dft", "known_error": "On insulators without a U in our tests, it told rightly whether a magnet has a net moment or is an antiferromagnet in 124 of 135, missed measured ordered moments by 0.4 μB on average, and gave an order to 9 of 22 that really have none. Its competing phases and elements may have used any of our builds. Put on one zero, their energies agreed within 0.13 meV per atom in nine of ten, but about one magnetic run in fifty ended in another state."}, "notes": ["The moments are spins alone, and a site's is that within a sphere whose radius is about 0.4 of its atom's shortest bond. That holds only a third to three quarters of a 4d or 5d ion's spin.", "A label such as Cl1 counts that element's sites, in the structure's order.", "The values with spin–orbit coupling rest on a further run, with no atom moved and the spins started along c. All the others leave it out.", "Without a U, the gap in r²SCAN+rVV10 of a compound with moments on an open d shell can be several times too narrow.", "The magnetic orders were compared without spin–orbit coupling, which is strong on Os, and can change which is lowest."], "caution": "Some of these results are doubtful; see the notes after them.", "structure": {"cell": {"a": 6.461, "b": 6.927, "c": 10.538, "alpha": 70.94, "beta": 76.24, "gamma": 64.45}, "sites": [["Os", "1a", 0, 0, 0], ["Te", "2i", 0.249, 0.2559, 0.2474], ["Cl", "2i", -0.0045, 0.0219, 0.2169], ["Cl", "2i", 0.0343, 0.6947, 0.5687], ["Cl", "2i", 0.0813, 0.3194, 0.9041], ["Cl", "2i", 0.3926, 0.7903, 0.9935], ["Cl", "2i", 0.4323, 0.436, 0.308], ["Cl", "2i", 0.4863, 0.9032, 0.3591]], "relaxed_in": "r²SCAN+rVV10", "starting_structure": "a calculated one from the Materials Project"}, "values": {"magnetic_order": "antiferromagnetic", "kind_of_order_is_decided_in_this_method": false, "net_moment_μB_per_formula_unit": 0.0, "site_moments_μB": {"Os": [1.14, -1.14], "Cl1": [0.05, -0.05], "Cl3": [0.04, -0.04], "Cl4": [0.07, -0.07]}, "with_spin_orbit": {"sizes_of_spin_moments_μB": {"Os": 1.05}}, "without_it_on_the_same_k_points": {"sizes_of_spin_moments_μB": {"Os": 1.14}}, "list_of_orders": [{"order": "parallel spins", "energy_meV_per_magnetic_atom": 0}, {"order": "spins opposed in none of the Os–Os pairs at 6.46 Å, none at 6.92 Å and all at 10.55 Å", "energy_meV_per_magnetic_atom": 0.0}, {"order": "spins opposed in all of the Os–Os pairs at 6.46 Å, none at 6.92 Å and all at 10.55 Å", "energy_meV_per_magnetic_atom": 0.2}, {"order": "the ground state's order (spins opposed in all of the Os–Os pairs at 6.46 Å, none at 6.92 Å and none at 10.55 Å)", "energy_meV_per_magnetic_atom": 0.2}]}, "ground_state": {"method": "r²SCAN+rVV10", "program": "dft", "energy_above_hull_meV_per_atom": 2}, "notes_on_the_results": {"notes": ["By their coarse meshes of k-points, the list's energies can be several meV off.", "The lowest orders that were compared lie within 1 meV per magnetic atom of each other, so in this method the crystal would order only below about 10 K, if at all, unless other pairs of spins couple more strongly.", "Learned potentials relaxed some other structures of this formula and put them higher, and DFT didn't calculate them, so one may still be lower.", "The magnetic order is undecided, since the lowest states are too close to rank with confidence. One of them has a net moment of 2.0 μB per formula unit, and the values are for another. Spins are opposed in all of the Os–Os pairs at 6.46 Å and in none at 6.93 Å. The spins form alternating (100) layers, 5.8 Å apart. With its spins parallel, the net moment is 2.00 μB per formula unit, which counts the spin outside the spheres too.", "This is the lowest state found from nine collinear starts. The list's distances and energies, per Os, are from rougher runs with fewer k-points, on the structure relaxed from parallel spins. With the two compared states relaxed and with the full k-points, this state lies 0.4 meV per Os below parallel spins. The gap depends on the order: in r²SCAN+rVV10 and on the same k-points, another state, with a net moment of 2.0 μB per formula unit, has a gap that is 0.13 eV narrower. The list leaves out further states, from +0.5 up.", "The ground state's band edges weren't searched for again with spin–orbit coupling, so its gap with that may be too wide."]}}